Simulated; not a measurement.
{"formula": "Zr2VRh", "space_group": "P4/mmm", "property": "Bader charges", "method": {"name": "r²SCAN, with Bader's analysis of the density", "program": "our DFT code", "known_error": "In our tests on over 100 crystals, our DFT code's and VASP's mean charges of an element differed by 0.01 e in the median, and by about 0.3 e at most, in perchlorates, where our DFT code's match a calculation with all the electrons."}, "notes": ["A Bader charge is not an oxidation state: in a salt it's usually smaller, and in an alloy it also counts how the atoms share the space.", "Our own script averages the atoms' charges, and gives any maximum of the density on a bond between two like atoms of a non-metal or metalloid to those atoms.", "Electrons between the atoms, as in an electride, count as an atom's unless the density has a maximum there.", "The remaining notes are on the crystal's structure and ground state.", "r²SCAN can give a metal moments that are too large, or that the real one lacks, and can choose the wrong order."], "values": {"mean_charges_e": {"Zr": 1.17, "V": -0.55, "Rh": -1.78}, "mean_basin_volumes_Å3": {"Zr": 15.6, "V": 18.8, "Rh": 23.2}}, "structure": {"cell": {"a": 3.338, "c": 6.56}, "sites": [["Zr", "2g", 0, 0, 0.2565], ["V", "1c", 0.5, 0.5, 0], ["Rh", "1d", 0.5, 0.5, 0.5]], "relaxed_in": "r²SCAN", "starting_structure": "a calculated one from the Alexandria database"}, "ground_state": {"method": "r²SCAN", "program": "our DFT code", "energy_above_hull_meV_per_atom": 4, "magnetic_order": "antiferromagnetic"}, "run_times": {"this_property": ["Our DFT code, r²SCAN single point with Bader charges (8 atoms, 1,568 k-points, spin-polarised): 14 s on 16 vCPUs (AMD EPYC)."]}}